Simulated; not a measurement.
{"formula": "Fe2O(CO3)2", "space_group": "P321", "property": "Bader charges", "method": {"name": "r²SCAN+U (U = 2.5 eV on Fe), with Bader's analysis of the density", "program": "our DFT code", "known_error": "In our tests on over 100 crystals, our DFT code's and VASP's mean charges of an element differed by 0.01 e in the median, and by about 0.3 e at most, in perchlorates, where our DFT code's match a calculation with all the electrons."}, "notes": ["Sites are numbered by element in the order of the structure's list, and are given only where an element's atoms differ by 0.05 e or more.", "A Bader charge is not an oxidation state: in a salt it's usually smaller, and in an alloy it also counts how the atoms share the space.", "Our own script averages the atoms' charges, and gives any maximum of the density on a bond between two like atoms of a non-metal or metalloid to those atoms.", "The remaining notes are on the crystal's structure and ground state.", "In our tests on oxides, the gap in r²SCAN with a U missed measured ones by 0.5 eV on average, and was about as often too wide as too narrow.", "r²SCAN+U can choose the wrong magnetic order, or give one to a crystal that really has none."], "values": {"mean_charges_e": {"Fe": 1.91, "C": 2.4, "O": -1.23}, "charges_of_unlike_sites_e": {"O1": -1.11, "O2": -1.11, "O3": -1.26, "O4": -1.25, "O5": -1.25}, "mean_basin_volumes_Å3": {"Fe": 10.0, "C": 3.3, "O": 17.3}}, "structure": {"cell": {"a": 8.19, "c": 10.177}, "sites": [["Fe", "2c", 0, 0, 0.1734], ["Fe", "2d", "1/3", "2/3", 0.276], ["Fe", "2d", "1/3", "2/3", 0.6234], ["C", "6g", 0.0106, 0.3368, 0.7438], ["O", "1a", 0, 0, 0], ["O", "2d", "1/3", "2/3", 0.4499], ["O", "6g", 0.085, 0.4995, 0.6896], ["O", "6g", 0.1017, 0.2483, 0.7517], ["O", "6g", 0.1574, 0.42, 0.2097]], "relaxed_in": "r²SCAN+U (U = 2.5 eV on Fe)", "starting_structure": "a calculated one from the Materials Project"}, "ground_state": {"method": "r²SCAN+U", "program": "our DFT code", "energy_above_hull_meV_per_atom": 72, "magnetic_order": "antiferromagnetic"}, "notes_on_the_results": {"notes": ["The basins leave out 25% of the cell, where the density is under 0.001 electrons per bohr³.", "The remaining notes are on the crystal's structure and ground state.", "The crystal's relaxation began in space group C2 with 33 atoms in the primitive cell, and ended within 0.03 Å of the higher symmetry of space group P321."]}, "run_times": {"this_property": ["Our DFT code, r²SCAN+U single point with Bader charges (33 atoms, 72 k-points, spin-polarised): 2.5 min on 16 vCPUs (AMD EPYC)."]}}